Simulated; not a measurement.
{"formula": "Ca2BiAt", "space_group": "R-3m", "property": "refractive index and optical absorption", "method": {"name": "r²SCAN+rVV10 by independent particles, moved to HSE06's gap, without excitons, local fields, phonons or spin–orbit coupling", "program": "dft", "known_error": "In our test on PbTe, whose gap spin–orbit coupling nearly closes, this method falsely made it a solar cell of 28% efficiency."}, "notes": ["If p, d or f levels of Bi and At form a band edge, spin–orbit coupling mixes them, which can shrink the spread between polarisations.", "The onsets share the error of HSE06's gap. In our tests on 56 compounds of Tl, Pb or Bi, HSE06 without spin–orbit coupling missed the measured gap by 0.5 eV on average, and was usually too wide.", "The remaining notes are on the crystal's structure and ground state.", "Nearly all the compounds of At from which the hull is built are copies of like elements' compounds, so a missing competing phase is likelier than usual.", "Spin–orbit coupling, left out unless a result names it, is strong in At. In our r²SCAN tests it raised four astatides' formation energies by 0.2 eV per At atom, lowered KAtF₄'s by as much, and narrowed the astatides' gaps by up to 0.9 eV.", "The ground state's two gaps alone don't show whether spin–orbit coupling has inverted the bands.", "Without spin–orbit coupling, the gap in r²SCAN+rVV10 of a compound of Pb, Bi or Po can be far wider than the real one, as it is in PbTe and Bi₂Te₃.", "With spin–orbit coupling a gap in r²SCAN+rVV10 is usually too narrow, unless the bands are inverted, so it needn't be nearer the real one than the gap without."], "caution": "Some of these results are doubtful; see the notes after them.", "values": {"refractive_index_at_long_wavelengths": 2.73, "electronic_permittivity": 7.47, "refractive_index_at_589_nm": 3.4, "refractive_index_at_589_nm_by_polarisation": {"across c": 3.44, "along c": 3.33}, "birefringence_at_long_wavelengths": 0.039, "birefringence_at_589_nm": 0.115, "abbe_number": null, "onset_of_direct_absorption_at_1_per_μm_eV": 1.49, "onset_above_band_gap_eV": 0.2, "onset_of_direct_absorption_at_10_per_μm_eV": 2.15, "direct_absorption_at_589_nm_per_μm": 8.7, "efficiency_of_an_ideal_solar_cell_0.5_μm_thick_by_direct_absorption_percent": 26.6}, "structure": {"cell": {"a": 4.691, "c": 22.892}, "sites": [["Ca", "6c", 0, 0, 0.265], ["Bi", "3a", 0, 0, 0], ["At", "3b", 0, 0, 0.5]], "relaxed_in": "r²SCAN+rVV10", "starting_structure": "a guess, made by putting other elements into another crystal's structure, with its cell estimated from like compounds, by learned potentials and a fit to DFT's volumes"}, "ground_state": {"method": "r²SCAN+rVV10", "program": "dft", "energy_above_hull_meV_per_atom": 17, "magnetic_order": "none"}, "notes_on_the_results": {"notes": ["Spin–orbit coupling takes much of HSE06's gap, so this spectrum, which lacks it, may be far from the real one.", "Every transition is moved up by 0.04 eV, which makes the least direct gap 1.29 eV, as in HSE06. That is also its band gap.", "The transition across r²SCAN+rVV10's least direct gap, at Γ, is allowed: its Kane energy 2|p|²/m is 2.69 eV, as a mean over polarisations (4.0 across c and 0.00 along c). That is summed over the 2 transitions within about 0.03 eV of the lowest.", "Some polarisation reaches 1 per μm at 1.38 eV, and at 1.88 eV all of them do, a spread of 0.50 eV. By axis, it is first reached at 1.38 eV across c and 1.88 eV along c.", "Up to 8 eV, the mean ε₂, smoothed by 0.1 eV, has peaks of 11 at 3.3 eV, 8.6 at 5.1 eV, 7.0 at 5.9 eV and 5.4 at 7.1 eV.", "Light of 589 nm lies above the direct gap, so the index there is the real part of a complex one, which we haven't tested and which can change fast with the wavelength. The mean index rises by 0.0009 from 656 to 486 nm, for an Abbe number of 2715.0, which doesn't count, since the crystal absorbs at or near those wavelengths.", "Sunlight (AM1.5G) offers 36.1 mA/cm² above the band gap of 1.29 eV, of which a film 500 nm thick on a mirror, with no reflection at its front, absorbs 29.3. With only the radiative loss of a perfect absorber with that gap, a film's efficiency would be 26.6%.", "Spin–orbit coupling, which is left out, narrows the least direct gap by 0.58 eV, and may move the onsets by as much. The absorption at 589 nm could then be much stronger. A solar cell's efficiency could be far from this one.", "Spin–orbit coupling may invert these bands, which would make this spectrum's edge false."]}, "run_times": {"this_property": ["HSE06 single point with band energies (4 atoms, 108 k-points, bands at 2 k-points): 40 s on 16 vCPUs (Intel Xeon).", "r²SCAN+rVV10 single point with independent-particle optics, 2 runs (4 atoms, 108 k-points): 16 s (1 k-point for the optics, 18 empty bands) and 4.3 min (36 empty bands, k·p interpolation between the k-points) on 4 vCPUs (Intel Xeon).", "Together these used 29 vCPU-minutes."]}}